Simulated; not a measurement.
{"material": "amorphous Ta₅₃Al₃₁Nb₁₆ oxide", "family": "optical oxide films and glasses", "design": {"base": "Ta", "second": "Al", "second_percent": 31, "third": "Nb", "third_percent": 16, "fourth": null, "fourth_percent": 0}, "nominal_atomic_percent": {"Al": 9.72, "Nb": 5.02, "O": 68.65, "Ta": 16.61}, "method": "One cell of this glass, which learned potentials quenched from the melt and DFT then relaxed. One cell's values scatter about the glass's. Springs kept the hot anions from pairing. So fast a quench leaves more disorder than a real glass has, and the composition may really crystallise or unmix. VASP then calculated the cells in r²SCAN+rVV10 at one k-point, without spin. A cell counts as relaxed if no force is over 0.15 eV/Å. A learned potential proposes how the ions follow a strain or a field, and directions in which it slides are pinned. That can leave one cell's modulus a fifth too high. The moduli are Voigt's averages, an upper bound. Neighbours are counted within 1.32 times the cation's usual distance to its three nearest anions, and their means are over the cations. The mean bond length averages each kind of bond's median. The formation energy is from the elements' crystals and molecules, whose runs had their own cutoff and k-meshes, with no correction. The electrons' responses are plain r²SCAN's. The spectrum is of independent electrons on a finer mesh, with the empty bands raised by HSE06's shift. Tauc's line is fitted where α is 30,000 to 200,000 per cm, and no gap is given where it ends well below the cells' lowest transitions. The index is at 633 nm, from ε∞ in a finite field, with that spectrum's dispersion.", "check_against_measurements": {"summary": "Against measurements on dense films and bulk glasses of oxides and oxynitrides, this method's mean error, and its root-mean-square error in a change, were: density 1% low and 5% (45 cases); Young's modulus 18% low and 21% (29 cases); index 1% high and 3% (34 cases); dielectric constant κ 3% low and 37% (76 cases); Tauc gap 13% low and 23% (31 cases, and 1 with no value). Over amorphous materials of all sorts, they were 1% high and 2% for 50 bond lengths, and 1% high and 13% for 53 coordination numbers. No formation energy or thermal conductivity was compared.", "properties": {"density": {"bar": "met", "least_change_taken_as_resolved": "12%"}, "Young's modulus": {"bar": "missed, with an error in a change of 21% (23% among films), against a bar of 11% and 64% for predicting no change", "least_change_taken_as_resolved": "26%"}, "refractive index": {"bar": "missed, with an error in a change of 4.1% among films, against a bar of 3.5% and 19% for predicting no change", "least_change_taken_as_resolved": "7%"}, "dielectric constant κ": {"bar": "missed, with an error in a change of 37% (45% among films), against a bar of 15% and 90% for predicting no change", "least_change_taken_as_resolved": "57%"}, "Tauc gap": {"bar": "missed, with an error in a change of 23%, against a bar of 9% and 39% for predicting no change", "least_change_taken_as_resolved": "26%"}, "mean bond length": {"bar": "missed, with an error in a change of 2.7% among films, against a bar of 2% and 22% for predicting no change", "least_change_taken_as_resolved": "4%"}, "mean coordination number": {"bar": "missed, with an error in a change of 13% (15% among films), against a bar of 10% and 69% for predicting no change", "least_change_taken_as_resolved": "17%"}}}, "atoms_in_the_cell": {"Al": 10, "Nb": 5, "O": 70, "Ta": 17}, "density_g_per_cm3": 5.868, "youngs_modulus_gpa": 80.874, "mean_coordination": 5.062, "mean_bond_length_angstrom": 1.908, "formation_energy_ev_per_atom": -3.029, "static_dielectric_constant": 14.068, "refractive_index": 1.973, "tauc_gap_ev": 4.488, "bulk_modulus_gpa": 50.151, "shear_modulus_gpa": 32.843, "electronic_dielectric_constant": 3.745, "hse06_gap_between_levels_at_gamma_ev": 4.076, "failures": [], "structure_from_the_learned_potential": {"cubic_cell_side_angstrom": 11.228, "positions_angstrom": {"Al": [[3.088, 0.479, 3.942], [7.963, 2.473, 4.36], [1.377, 4.915, 4.751], [0.81, 2.828, 10.226], [2.822, 5.525, 2.042], [10.43, 6.997, 5.833], [5.635, 1.252, 6.015], [11.157, 10.394, 0.709], [9.297, 2.299, 8.923], [0.988, 1.967, 1.885]], "Nb": [[7.892, 5.977, 4.438], [8.555, 5.866, 0.806], [10.96, 8.169, 8.513], [6.476, 9.686, 7.844], [10.398, 3.522, 5.889]], "O": [[3.214, 4.85, 0.364], [8.54, 2.012, 2.763], [7.974, 7.88, 3.863], [0.612, 9.877, 8.63], [10.979, 5.405, 5.342], [8.583, 4.111, 5.05], [6.39, 5.627, 1.462], [4.18, 6.666, 2.312], [11.06, 8.504, 6.505], [8.308, 1.034, 0.121], [5.684, 11.201, 7.283], [2.023, 1.503, 3.111], [7.965, 9.88, 6.69], [5.648, 2.747, 7.002], [7.178, 10.1, 9.516], [10.285, 6.526, 1.207], [2.522, 10.995, 7.459], [6.097, 5.698, 4.243], [10.902, 9.092, 1.977], [4.634, 2.884, 9.681], [6.04, 10.452, 0.584], [0.949, 3.306, 5.355], [4.718, 6.025, 7.17], [3.651, 4.252, 3.046], [2.24, 8.312, 6.967], [4.863, 8.541, 7.701], [4.306, 8.224, 4.846], [10.944, 3.206, 1.951], [7.604, 2.654, 9.266], [2.146, 10.388, 4.795], [1.991, 8.182, 3.063], [0.603, 7.275, 9.931], [1.315, 5.549, 3.099], [10.453, 6.379, 7.718], [5.766, 5.217, 9.537], [10.571, 7.559, 3.995], [10.148, 3.335, 7.692], [5.49, 7.79, 10.526], [10.936, 0.791, 1.34], [2.563, 5.937, 5.498], [7.665, 7.617, 0.802], [8.605, 5.536, 2.829], [1.483, 10.44, 11.124], [9.379, 10.362, 4.466], [6.351, 3.095, 3.798], [3.752, 10.533, 2.635], [5.369, 3.308, 1.187], [9.101, 0.86, 7.93], [11.002, 11.123, 6.326], [1.205, 4.46, 9.699], [8.303, 10.031, 1.893], [10.328, 2.49, 10.343], [9.234, 8.275, 8.873], [1.582, 1.54, 9.313], [5.774, 8.592, 2.622], [3.878, 1.157, 0.729], [8.709, 5.872, 10.065], [3.257, 6.69, 9.319], [9.802, 10.002, 10.885], [8.529, 3.967, 0.694], [4.402, 0.986, 4.894], [3.833, 10.584, 9.909], [6.99, 7.462, 8.21], [9.674, 1.899, 5.221], [1.723, 6.669, 0.977], [1.847, 2.655, 0.44], [7.554, 4.801, 7.726], [8.672, 6.72, 6.087], [7.379, 1.155, 5.465], [3.86, 8.681, 0.96]], "Ta": [[5.746, 7.449, 1.155], [9.211, 9.097, 3.211], [0.426, 7.259, 2.407], [1.935, 6.002, 10.39], [8.527, 6.321, 8.237], [5.197, 6.87, 8.894], [2.053, 11.004, 9.35], [1.323, 10.034, 6.389], [3.897, 2.949, 0.141], [9.087, 0.191, 6.204], [9.438, 2.366, 1.214], [3.83, 8.648, 3.04], [4.243, 10.537, 0.554], [6.212, 3.566, 8.543], [5.488, 4.369, 2.83], [8.032, 10.482, 0.011], [3.6, 7.253, 6.278]]}}, "structure_relaxed_by_dft": {"cubic_cell_side_angstrom": 11.174, "positions_angstrom": {"Al": [[3.054, 0.472, 3.907], [7.903, 2.484, 4.332], [1.381, 4.856, 4.73], [0.792, 2.809, 10.179], [2.816, 5.528, 2.003], [10.418, 6.967, 5.826], [5.573, 1.241, 6.0], [0.007, 10.326, 0.699], [9.235, 2.234, 8.873], [0.969, 1.96, 1.86]], "Nb": [[7.869, 5.956, 4.435], [8.462, 5.859, 0.78], [10.906, 8.187, 8.488], [6.397, 9.625, 7.806], [10.352, 3.467, 5.864]], "O": [[3.164, 4.847, 0.323], [8.474, 2.0, 2.736], [7.964, 7.856, 3.865], [0.621, 9.899, 8.607], [10.941, 5.359, 5.344], [8.55, 4.096, 5.043], [6.424, 5.764, 1.418], [4.221, 6.615, 2.318], [10.95, 8.528, 6.474], [8.255, 0.909, 0.137], [5.61, 11.151, 7.271], [1.995, 1.515, 3.098], [7.864, 9.809, 6.622], [5.588, 2.749, 6.938], [7.138, 10.021, 9.462], [10.195, 6.517, 1.216], [2.559, 10.966, 7.386], [6.066, 5.746, 4.245], [10.916, 9.052, 1.985], [4.567, 2.857, 9.611], [5.98, 10.106, 0.581], [0.956, 3.248, 5.337], [4.734, 5.926, 7.123], [3.638, 4.215, 2.965], [2.147, 8.267, 6.976], [4.789, 8.466, 7.671], [4.265, 8.164, 4.911], [10.873, 3.193, 1.879], [7.543, 2.59, 9.211], [2.121, 10.315, 4.743], [1.992, 8.067, 3.123], [0.617, 7.321, 9.908], [1.31, 5.478, 3.068], [10.467, 6.379, 7.712], [5.752, 5.15, 9.57], [10.529, 7.489, 3.996], [10.082, 3.287, 7.669], [5.331, 7.735, 10.458], [10.892, 0.769, 1.314], [2.535, 5.888, 5.497], [7.661, 7.756, 0.684], [8.534, 5.5, 2.811], [1.606, 10.421, 11.107], [9.403, 10.316, 4.47], [6.332, 3.174, 3.734], [3.69, 10.478, 2.62], [5.427, 3.461, 1.099], [9.042, 0.783, 7.916], [10.961, 11.139, 6.301], [1.09, 4.46, 9.673], [8.293, 10.007, 1.93], [10.259, 2.427, 10.295], [9.163, 8.255, 8.809], [1.56, 1.574, 9.206], [5.741, 8.595, 2.735], [4.062, 1.169, 0.776], [8.683, 5.867, 10.017], [3.195, 6.572, 9.124], [9.828, 9.877, 10.83], [8.478, 3.962, 0.665], [4.363, 0.968, 4.861], [3.88, 10.571, 9.827], [6.939, 7.419, 8.183], [9.589, 1.874, 5.176], [1.722, 6.673, 0.963], [1.876, 2.588, 0.417], [7.514, 4.778, 7.7], [8.661, 6.704, 6.092], [7.31, 1.154, 5.439], [3.813, 8.615, 1.026]], "Ta": [[5.759, 7.6, 1.148], [9.222, 9.053, 3.212], [0.433, 7.19, 2.397], [1.91, 5.974, 10.309], [8.508, 6.309, 8.177], [5.175, 6.77, 8.855], [2.092, 11.001, 9.259], [1.291, 10.015, 6.354], [3.921, 2.951, 0.156], [8.999, 0.177, 6.162], [9.358, 2.323, 1.169], [3.81, 8.606, 3.105], [4.181, 10.462, 0.541], [6.172, 3.539, 8.491], [5.469, 4.469, 2.783], [8.031, 10.278, 0.016], [3.55, 7.197, 6.335]]}}, "run_times": ["melt and quench on the learned potential PET-MAD-S 1.6 (with VASP's single points, to correct its pressure), 4 runs (102 atoms): 6,138 to 6,694 s each on 4 vCPUs (AMD EPYC).", "r²SCAN+rVV10 relaxation in VASP, 6 runs (96 to 102 atoms): 476 to 1,102 s each on 16 vCPUs (AMD EPYC, Intel Xeon).", "r²SCAN response to a field in VASP, 4 runs (102 atoms): 1,513 to 4,747 s each on 16 vCPUs (AMD EPYC).", "r²SCAN+rVV10 force constants in VASP, 4 runs (102 atoms): 516 to 949 s each on 16 vCPUs (AMD EPYC, Intel Xeon).", "r²SCAN+rVV10 elastic constants in VASP, 6 runs (96 to 102 atoms): 711 to 1,458 s each on 16 vCPUs (AMD EPYC, Intel Xeon).", "HSE06 levels in VASP, 4 runs (102 atoms): 169 to 316 s each on 16 vCPUs (AMD EPYC, Intel Xeon).", "r²SCAN optical spectrum in VASP, 4 runs (102 atoms): 385 to 694 s each on 16 vCPUs (AMD EPYC, Intel Xeon).", "r²SCAN response to a field in VASP (again, by damped steps, as the Born charges had missed their sum rule), 2 runs (102 atoms): 2,241 to 2,402 s each on 16 vCPUs (Intel Xeon).", "melt and quench on the learned potential PET-MAD-S 1.6, 2 runs (96 to 102 atoms): 8,744 to 9,305 s each on 4 vCPUs (AMD EPYC)."]}